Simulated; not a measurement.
{"formula": "Ba3Sr3Sb2N2", "space_group": "P6_3/mmc", "property": "point defect", "of": {"defect": "Sb on N's site"}, "method": {"name": "r²SCAN+rVV10 supercell at one k-point, searched from several starting structures in PBEsol, relaxed in VASP, given its energies by single points in our DFT code, corrected for its size, and set against HSE06's band edges", "program": "VASP 6.6.1 for the supercells' structures, with our DFT code for their energies, our DFT code for the band edges and the permittivity, and pydefect 0.10.1 for the correction", "known_error": "This sort of defect wasn't checked systematically, but donors' levels deeper than 0.1 eV were 0.4 eV from measured ones on average, and anion vacancies' 0.6 eV; formation energies were 0.5 eV off for Schottky and Frenkel pairs, nearly all in halides, and a like calculation of neutral oxygen vacancies was 0.8 eV off. All those tests but the oxygen vacancies' had VASP's energies for the supercells, and not our DFT code's. The cells weren't relaxed again in our DFT code, which would usually change the energies only slightly. A capture's relaxation and emission peak are more sensitive to that."}, "notes": ["Charges from +2 to −2 were calculated, in a supercell of 60 atoms whose images lie 12.6 Å apart. There, at one mean-value k-point, away from Γ, VASP relaxed 18 defect structures with PBEsol, and then, with r²SCAN+rVV10, the best at each charge that the defect held. A relaxation stops, often at its first step in the second functional, once it is predicted to gain under 4 meV more in the first or 8 meV in the second, and that gain is counted. One that runs out of steps may have up to 50 meV left. The size correction (after Kumagai and Oba) uses a static permittivity of 28 to 36 by axis.", "N₂ is taken as no richer than at 1000 K and 1 bar, and all else is at 0 K.", "An electron that might trap itself beside it wasn't sought. Only the nearest neighbours are listed, so longer bonds may be left out.", "The remaining notes are on the crystal's structure and ground state.", "Without spin–orbit coupling, a narrow gap in r²SCAN+rVV10 of a compound of Sb, Te, Hg or Tl can be too wide as well as too narrow."], "caution": "Some of these results are doubtful; see the notes after them.", "structure": {"cell": {"a": 7.428, "c": 12.553}, "sites": [["Ba", "6h", 0.8277, 0.6554, 0.25], ["Sr", "6g", 0.5, 0, 0], ["Sb", "2a", 0, 0, 0], ["Sb", "2c", "1/3", "2/3", 0.25], ["N", "4f", "1/3", "2/3", 0.6147]], "relaxed_in": "r²SCAN+rVV10", "starting_structure": "a calculated one from the Materials Project"}, "values": {"host_band_gap_eV": 1.34, "stable_charges": [2, 0], "transition_levels": [{"charges": "+2/0", "above_valence_band_eV": null, "below_conduction_band_eV": null}], "formation_energy_with_fermi_level_at_valence_band_top_eV": {"+2": null, "+1": 3.13, "0": 3.37}, "formation_energy_with_fermi_level_in_mid_gap_eV": 3.37, "growth_for_these_energies": {"favours_the_defect": "most", "chemical_potentials_from_elements_at_0_K_eV": {"Sb": -1.86, "N": -1.03}, "in_equilibrium_with": ["the phases into which the crystal would decompose, in its place", "solid Ba₃SbN from the Materials Project", "solid Ba₃Sb₂ from our own calculations"]}, "opposite_growth": {"chemical_potentials_from_elements_at_0_K_eV": {"Sb": -3.11, "N": -1.03}, "in_equilibrium_with": ["the phases into which the crystal would decompose, in its place", "N₂ gas at 1000 K and 1 bar", "solid Sr₃SbN from the Materials Project", "solid Sr₂N from the Materials Project"], "adds_to_formation_energy_eV": 1.24}}, "ground_state": {"method": "r²SCAN+rVV10", "program": "our DFT code", "energy_above_hull_meV_per_atom": 12, "magnetic_order": "none"}, "notes_on_the_results": {"notes": ["Aligned by the mean electrostatic potential, HSE06's valence-band top lies 0.32 eV below r²SCAN+rVV10's, and its conduction-band bottom 0.14 eV above r²SCAN+rVV10's, whose gap is 0.88 eV with the supercell's settings. These values leave out spin–orbit coupling, which narrows the ground state's gap by 0.06 eV. Unless it is said below, a deep level stays put while those edges move, so its depth changes by that edge's shift.", "The formation energies and levels are from single points in our DFT code with r²SCAN+rVV10, at the same k-point, on the structures that VASP relaxed: the perfect cell's and the defect's at charges of +2, +1 and 0, and also as the trapped hole distorts it. The elements' energies are our DFT code's too, as the chemical potentials are. The structures, the spins, the orbitals that decide which states count and the relaxation that follows a capture are VASP's. So are r²SCAN's own gap and band edges above.", "At a charge of 0, it has 3 Sr at 2.92 to 2.98 Å and 3 Ba at 3.12 to 3.15 Å, where N had 3 Sr at 2.58 Å and 3 Ba at 2.68 Å, and lies 0.3 Å off the site, and one Sr atom has moved 1.2 Å off its site. At a charge of +2, it has 1 N at 2.23 Å, where N had 3 Sr at 2.58 Å and 3 Ba at 2.68 Å (of which 3 Ba are now 2.98 to 3.03 Å away and 3 Sr are now 3.07 to 3.15 Å away), and lies 0.5 Å off the site, and one N atom has moved 0.7 Å towards the defect's site.", "These energies put the crystal 12 meV per atom above its competing phases of other formulas, which is within the functional's error, so it is taken as level with them, which narrows the chemical potentials' range or fixes them.", "At a charge of 0 at least one starting structure didn't settle, or rearranged the whole cell, and is left out.", "With two or more holes, this defect may have a lower structure than the search found, since the atoms around it can then bond or move in more ways than were tried. So the values that this is likeliest to change aren't given, and the others are for the structures that were found."]}, "run_times": {"this_property": ["Our DFT code, r²SCAN single point, 2 runs (20 atoms): 14 s (18 k-points) and 14 s (75 k-points) on 4 vCPUs (Intel Xeon 6975P-C).", "Our DFT code, r²SCAN single point with band energies, 2 runs (20 atoms, 75 k-points): 14 s (bands at 3 k-points) and 87 s (bands at 48 k-points) on 4 vCPUs (Intel Xeon).", "Our DFT code, HSE06 single point with band energies (20 atoms, 48 k-points, bands at 2 k-points): 4.2 min on 32 vCPUs (Intel Xeon).", "Our DFT code, r²SCAN single point with band energies (20 atoms, 48 k-points, bands at 4 k-points): 29 s on 4 vCPUs (Intel Xeon).", "Our DFT code, r²SCAN DFPT Γ-point phonons, permittivity and Born charges with their ground state (20 atoms, 75 k-points, further k-points of its own for the field's response): 6.2 min on 16 vCPUs (Intel Xeon).", "pydefect, finite-size charge corrections, 23 runs: 2 to 6 s each on 4 vCPUs, summing to 70 s.", "Our DFT code, r²SCAN+rVV10 single point, 5 runs (60 atoms, 1 k-point): from 33 s to 2.1 min on 4 vCPUs (Intel Xeon), summing to 5.5 min.", "Our DFT code, r²SCAN+rVV10 single point with band energies, 2 runs (20 atoms, 48 k-points): 21 s (bands at 4 k-points) and 65 s (bands at 13 k-points) on 4 vCPUs (Intel Xeon).", "Its runs, timed or not, include those on the perfect crystal, and any on an element, but not those behind its hull of competing phases."]}}